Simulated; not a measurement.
{"material": "amorphous Hf₆₆Si₂₁Al₁₃ oxynitride with 10% N", "family": "amorphous high-κ oxides", "design": {"base": "Hf", "second": "Al", "second_percent": 13, "third": "Si", "third_percent": 21, "fourth": null, "fourth_percent": 0, "nitrogen": 10}, "nominal_atomic_percent": {"Al": 4.57, "Hf": 23.22, "N": 6.48, "O": 58.34, "Si": 7.39}, "method": "One cell of this glass, which learned potentials quenched from the melt and DFT then relaxed. One cell's values scatter about the glass's. Springs kept the hot anions from pairing. So fast a quench leaves more disorder than a real glass has, and the composition may really crystallise or unmix. VASP then calculated the cells in r²SCAN+rVV10 at one k-point, without spin. A cell counts as relaxed if no force is over 0.15 eV/Å. A learned potential proposes how the ions follow a strain or a field, and directions in which it slides are pinned. That can leave one cell's modulus a fifth too high. The moduli are Voigt's averages, an upper bound. Neighbours are counted within 1.32 times the cation's usual distance to its three nearest anions, and their means are over the cations. The mean bond length averages each kind of bond's median. The formation energy is from the elements' crystals and molecules, whose runs had their own cutoff and k-meshes, with no correction. The electrons' responses are plain r²SCAN's. The spectrum is of independent electrons on a finer mesh, with the empty bands raised by HSE06's shift. Tauc's line is fitted where α is 30,000 to 200,000 per cm, and no gap is given where it ends well below the cells' lowest transitions. The index is at 633 nm, from ε∞ in a finite field, with that spectrum's dispersion.", "check_against_measurements": {"summary": "Against measurements on dense films and bulk glasses of oxides and oxynitrides, this method's mean error, and its root-mean-square error in a change, were: density 1% low and 5% (45 cases); Young's modulus 18% low and 21% (29 cases); index 1% high and 3% (34 cases); dielectric constant κ 3% low and 37% (76 cases); Tauc gap 13% low and 23% (31 cases, and 1 with no value). Over amorphous materials of all sorts, they were 1% high and 2% for 50 bond lengths, and 1% high and 13% for 53 coordination numbers. No formation energy or thermal conductivity was compared.", "properties": {"density": {"bar": "met", "least_change_taken_as_resolved": "12%"}, "Young's modulus": {"bar": "missed, with an error in a change of 21% (23% among films), against a bar of 11% and 64% for predicting no change", "least_change_taken_as_resolved": "26%"}, "refractive index": {"bar": "missed, with an error in a change of 4.1% among films, against a bar of 3.5% and 19% for predicting no change", "least_change_taken_as_resolved": "7%"}, "dielectric constant κ": {"bar": "missed, with an error in a change of 37% (45% among films), against a bar of 15% and 90% for predicting no change", "least_change_taken_as_resolved": "57%"}, "Tauc gap": {"bar": "missed, with an error in a change of 23%, against a bar of 9% and 39% for predicting no change", "least_change_taken_as_resolved": "26%"}, "mean bond length": {"bar": "missed, with an error in a change of 2.7% among films, against a bar of 2% and 22% for predicting no change", "least_change_taken_as_resolved": "4%"}, "mean coordination number": {"bar": "missed, with an error in a change of 13% (15% among films), against a bar of 10% and 69% for predicting no change", "least_change_taken_as_resolved": "17%"}}}, "atoms_in_the_cell": {"Al": 5, "Hf": 24, "N": 7, "O": 59, "Si": 7}, "density_g_per_cm3": 7.707, "youngs_modulus_gpa": 158.981, "mean_coordination": 5.611, "mean_bond_length_angstrom": 2.018, "formation_energy_ev_per_atom": -3.278, "bulk_modulus_gpa": 136.816, "shear_modulus_gpa": 60.85, "failures": [], "structure_from_the_learned_potential": {"cubic_cell_side_angstrom": 10.708, "positions_angstrom": {"Al": [[2.514, 1.406, 9.864], [2.126, 7.048, 9.397], [9.892, 4.038, 1.426], [10.63, 7.198, 1.039], [1.909, 5.246, 1.287]], "Hf": [[5.533, 9.734, 2.434], [9.221, 5.299, 7.395], [2.073, 10.052, 4.624], [2.994, 6.974, 5.875], [9.636, 0.803, 7.024], [2.696, 2.09, 2.866], [7.073, 3.846, 0.099], [1.432, 9.658, 1.499], [8.015, 5.037, 4.478], [1.108, 3.841, 6.026], [4.712, 4.711, 2.542], [7.353, 6.844, 1.777], [8.158, 8.098, 9.377], [4.6, 2.274, 5.518], [6.055, 0.567, 8.475], [7.29, 2.083, 2.952], [3.901, 3.768, 8.482], [8.314, 9.482, 4.349], [5.023, 1.498, 0.718], [0.018, 8.439, 6.845], [0.081, 6.696, 3.963], [5.201, 6.408, 9.888], [10.473, 1.873, 3.693], [8.255, 0.814, 0.056]], "N": [[1.191, 0.381, 3.064], [5.853, 3.114, 1.703], [6.67, 1.81, 10.004], [9.392, 7.216, 7.961], [3.098, 9.051, 2.665], [0.309, 5.642, 2.039], [0.311, 4.448, 7.878]], "O": [[8.822, 6.471, 3.302], [2.537, 10.19, 10.327], [1.422, 8.07, 5.049], [9.044, 7.569, 0.391], [9.962, 5.309, 5.418], [10.363, 3.774, 10.436], [8.792, 0.591, 3.617], [7.514, 8.774, 2.61], [6.21, 8.645, 6.639], [3.704, 6.569, 3.95], [3.037, 3.333, 6.671], [4.813, 6.397, 6.496], [5.457, 4.379, 9.58], [2.938, 1.594, 0.861], [5.261, 0.454, 6.514], [4.203, 1.695, 9.287], [3.485, 5.728, 8.773], [9.68, 8.165, 5.026], [4.558, 0.865, 2.639], [1.698, 5.581, 5.263], [7.664, 1.603, 7.403], [5.591, 3.077, 7.295], [4.676, 9.807, 8.625], [7.465, 6.405, 5.958], [3.702, 7.865, 9.99], [2.182, 3.222, 9.496], [8.531, 10.149, 6.236], [6.615, 7.695, 10.669], [1.234, 0.948, 8.774], [1.758, 7.558, 7.661], [8.796, 3.38, 3.493], [0.23, 8.307, 2.446], [10.28, 9.692, 8.44], [6.588, 6.829, 8.398], [8.361, 5.06, 1.067], [6.899, 0.46, 1.645], [9.501, 1.216, 9.13], [0.28, 2.757, 2.06], [10.284, 2.271, 5.852], [4.076, 3.403, 3.958], [0.592, 10.358, 6.061], [6.424, 5.474, 3.383], [3.79, 9.03, 5.614], [6.379, 2.311, 4.638], [1.467, 5.529, 10.22], [7.897, 4.086, 8.671], [7.521, 10.044, 9.337], [5.307, 7.721, 2.279], [3.311, 6.354, 1.494], [1.159, 7.961, 0.017], [2.907, 3.929, 1.822], [6.123, 9.858, 4.44], [5.854, 5.551, 0.903], [8.5, 2.513, 1.089], [1.437, 2.906, 4.29], [3.216, 0.98, 4.837], [10.497, 10.578, 0.322], [7.935, 3.937, 6.241], [4.976, 10.045, 0.432]], "Si": [[5.264, 9.684, 5.832], [3.953, 9.473, 10.0], [7.24, 3.166, 7.462], [0.809, 4.184, 9.452], [0.031, 0.164, 9.462], [3.717, 7.493, 2.62], [6.256, 7.021, 6.791]]}}, "structure_relaxed_by_dft": {"cubic_cell_side_angstrom": 10.682, "positions_angstrom": {"Al": [[2.507, 1.405, 9.825], [2.121, 7.025, 9.368], [9.866, 3.99, 1.449], [10.61, 7.175, 1.041], [1.913, 5.223, 1.277]], "Hf": [[5.503, 9.708, 2.411], [9.184, 5.293, 7.383], [2.061, 10.036, 4.632], [2.985, 6.956, 5.878], [9.599, 0.807, 7.011], [2.672, 2.089, 2.847], [7.064, 3.839, 0.092], [1.438, 9.639, 1.483], [8.004, 5.009, 4.464], [1.087, 3.841, 6.003], [4.705, 4.709, 2.542], [7.338, 6.822, 1.788], [8.135, 8.081, 9.363], [4.57, 2.284, 5.505], [6.046, 0.566, 8.449], [7.263, 2.071, 2.952], [3.884, 3.763, 8.453], [8.28, 9.443, 4.338], [5.003, 1.508, 0.71], [0.01, 8.422, 6.825], [0.103, 6.678, 3.953], [5.179, 6.387, 9.88], [10.442, 1.853, 3.701], [8.234, 0.8, 0.081]], "N": [[1.183, 0.365, 3.062], [5.854, 3.104, 1.702], [6.659, 1.809, 9.981], [9.376, 7.209, 7.944], [3.114, 9.044, 2.654], [0.319, 5.62, 2.049], [0.311, 4.44, 7.861]], "O": [[8.809, 6.458, 3.309], [2.52, 10.158, 10.271], [1.421, 8.051, 5.044], [9.024, 7.552, 0.403], [9.952, 5.289, 5.417], [10.336, 3.758, 10.429], [8.759, 0.576, 3.607], [7.498, 8.759, 2.59], [6.211, 8.624, 6.617], [3.688, 6.543, 3.939], [3.027, 3.342, 6.64], [4.815, 6.366, 6.466], [5.428, 4.363, 9.568], [2.904, 1.551, 0.856], [5.261, 0.467, 6.48], [4.198, 1.685, 9.255], [3.459, 5.722, 8.735], [9.66, 8.146, 5.013], [4.55, 0.875, 2.638], [1.696, 5.572, 5.23], [7.634, 1.601, 7.384], [5.573, 3.093, 7.276], [4.661, 9.773, 8.564], [7.475, 6.379, 5.959], [3.692, 7.844, 9.964], [2.18, 3.215, 9.482], [8.502, 10.116, 6.226], [6.592, 7.67, 10.649], [1.223, 0.957, 8.735], [1.751, 7.549, 7.643], [8.796, 3.373, 3.459], [0.249, 8.285, 2.442], [10.24, 9.681, 8.41], [6.57, 6.811, 8.385], [8.349, 5.04, 1.088], [6.863, 0.461, 1.639], [9.461, 1.23, 9.111], [0.328, 2.732, 2.067], [10.235, 2.28, 5.84], [4.055, 3.395, 3.935], [0.574, 10.353, 6.043], [6.409, 5.459, 3.394], [3.78, 8.997, 5.608], [6.372, 2.378, 4.638], [1.459, 5.519, 10.199], [7.871, 4.082, 8.659], [7.501, 10.019, 9.331], [5.307, 7.686, 2.283], [3.313, 6.337, 1.474], [1.156, 7.942, 0.012], [2.924, 3.907, 1.779], [6.099, 9.826, 4.417], [5.851, 5.529, 0.909], [8.5, 2.498, 1.104], [1.433, 2.878, 4.294], [3.211, 0.975, 4.83], [10.466, 10.559, 0.324], [7.931, 3.926, 6.226], [4.961, 10.03, 0.405]], "Si": [[5.25, 9.662, 5.816], [3.941, 9.449, 9.945], [7.216, 3.167, 7.439], [0.801, 4.171, 9.435], [0.018, 0.178, 9.435], [3.712, 7.474, 2.612], [6.253, 6.998, 6.777]]}}, "run_times": ["melt and quench on the learned potential PET-MAD-S 1.6 (with VASP's single points, to correct its pressure), 6 runs (97 to 102 atoms): 4,451 to 5,090 s each on 4 vCPUs (AMD EPYC, Intel Xeon).", "r²SCAN+rVV10 relaxation in VASP, 6 runs (97 to 102 atoms): 380 to 642 s each on 16 vCPUs (AMD EPYC, Intel Xeon).", "r²SCAN response to a field in VASP, 4 runs (97 to 102 atoms): 726 to 1,857 s each on 16 vCPUs (AMD EPYC, Intel Xeon).", "r²SCAN+rVV10 force constants in VASP, 4 runs (97 to 102 atoms): 459 to 781 s each on 16 vCPUs (AMD EPYC, Intel Xeon).", "r²SCAN+rVV10 elastic constants in VASP, 6 runs (97 to 102 atoms): 618 to 1,461 s each on 16 vCPUs (AMD EPYC, Intel Xeon).", "HSE06 levels in VASP, 4 runs (97 to 102 atoms): 114 to 196 s each on 16 vCPUs (AMD EPYC, Intel Xeon).", "r²SCAN optical spectrum in VASP, 4 runs (97 to 102 atoms): 599 to 973 s each on 16 vCPUs (AMD EPYC, Intel Xeon)."]}